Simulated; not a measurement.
{"formula": "KSbIF3", "space_group": "P-1", "property": "refractive index and optical absorption", "method": {"name": "r²SCAN by independent particles, moved to HSE06's gap, without excitons, local fields, phonons or spin–orbit coupling", "program": "dft", "known_error": "In our tests on 54 crystals with direct gaps over 1.2 eV, it missed the refractive index measured below the gap by 3% on average, while Abbe numbers were about a quarter too high, and absorption near the edge was often only half the measured."}, "notes": ["Local fields, which are strong in a molecule or a molecular ion, would lower the index most along its bonds, and can halve the birefringence. If p, d or f levels of Sb and I form a band edge, spin–orbit coupling mixes them, which can shrink the spread between polarisations.", "The onsets rest on HSE06's gap, which is too narrow in such halides, and leave out excitons, which lower a real edge and so take back part of that error. In our tests on five, that gap lay from 1.5 eV under the measured edge of absorption to 0.3 above it.", "Coordinates of k are in the reciprocal axes of the conventional cell.", "The remaining notes are on the crystal's structure and ground state.", "The gap of a halide in r²SCAN is typically 25 to 35% too narrow, by our tests.", "With spin–orbit coupling a gap in r²SCAN is usually too narrow, so it needn't be nearer the real one than the gap without."], "caution": "Some of these results are doubtful; see the notes after them.", "values": {"refractive_index_at_long_wavelengths": 1.91, "electronic_permittivity": 3.63, "refractive_index_at_589_nm": 1.98, "refractive_index_at_589_nm_by_polarisation": {"at 56° from c": 1.81, "at 37° from c": 2.03, "at 41° from b": 2.1}, "birefringence_at_long_wavelengths": 0.234, "birefringence_at_589_nm": 0.29, "abbe_number": 16, "onset_of_direct_absorption_at_1_per_μm_eV": 4.2, "onset_above_band_gap_eV": 0.06, "onset_of_direct_absorption_at_10_per_μm_eV": 4.32, "direct_absorption_at_589_nm_per_μm": 0, "efficiency_of_an_ideal_solar_cell_0.5_μm_thick_by_direct_absorption_percent": 0.0}, "structure": {"cell": {"a": 4.441, "b": 7.738, "c": 9.194, "alpha": 109.52, "beta": 101, "gamma": 105.24}, "sites": [["K", "2i", 0.0221, 0.188, 0.3733], ["Sb", "2i", 0.2925, 0.6739, 0.2175], ["I", "2i", 0.4357, 0.2683, 0.0856], ["F", "2i", 0.2264, 0.2353, 0.6865], ["F", "2i", 0.2914, 0.6367, 0.4204], ["F", "2i", 0.3895, 0.9589, 0.3247]], "relaxed_in": "r²SCAN", "starting_structure": "a calculated one from the Alexandria database"}, "ground_state": {"method": "r²SCAN", "program": "dft", "energy_above_hull_meV_per_atom": 0, "magnetic_order": "none"}, "notes_on_the_results": {"notes": ["Every transition is moved up by 0.52 eV, which makes the least direct gap 4.20 eV, as in HSE06. The band gap in HSE06 is 4.14 eV, and without phonons nothing is absorbed between the two.", "The transition across r²SCAN's least direct gap, at a point near k = (−0.25, 0.15, 0.25), is allowed: its Kane energy 2|p|²/m is 1.50 eV, as a mean over polarisations.", "Some polarisation reaches 1 per μm at 4.20 eV, and at 4.45 eV all of them do, a spread of 0.26 eV. The first polarisation lies at 19° from a and the last at 35° from c, 89° apart.", "Up to 11 eV, the mean ε₂, smoothed by 0.1 eV, has peaks of 7.2 at 5.3 eV and 4.0 at 8.6 eV.", "Spin–orbit coupling, which is left out, narrows the least direct gap by 0.27 eV, and may move the onsets by as much."]}, "run_times": {"this_property": ["HSE06 single point with band energies (12 atoms, 24 k-points, bands at 9 k-points): 33 s on 16 vCPUs (Intel Xeon).", "r²SCAN single point with independent-particle optics (12 atoms, 72 k-points, 114 bands, k·p interpolation between the k-points): 1.7 min on 4 vCPUs (Intel Xeon).", "r²SCAN single point with independent-particle optics (12 atoms, 72 k-points, 1 k-point for the optics, 27 empty bands): 23 s on 4 vCPUs (Intel Xeon).", "Together these used 17 vCPU-minutes."]}}